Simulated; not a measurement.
{"formula": "LaLuNi2Si4", "space_group": "Amm2", "property": "plasma frequency and Fermi velocity", "method": {"name": "r²SCAN", "program": "The DFT code and BoltzTraP2 26.3.1", "known_error": "In our tests on 28 metals, its plasma frequencies missed the measured ones by 13% in the median and were mostly too high, most of all in the magnets Fe and FeSn, at 1.7 and 2.6 times the measured."}, "notes": ["BoltzTraP2 interpolated the bands from 643 irreducible k-points. The sums over the Fermi surface are at 300 K, without spin–orbit coupling. The plasma frequency is Drude's, unscreened. All electrons are taken to have one mean free path λ, which isn't calculated. Correlations that make electrons heavier are left out."], "structure": {"cell": {"a": 3.999, "b": 4.056, "c": 16.48}, "sites": [["La", "2a", 0, 0, 0], ["Lu", "2b", 0.5, 0, 0.2144], ["Ni", "2a", 0, 0, 0.7839], ["Ni", "2b", 0.5, 0, 0.4252], ["Si", "2a", 0, 0, 0.3526], ["Si", "2a", 0, 0, 0.6496], ["Si", "2b", 0.5, 0, 0.5699], ["Si", "2b", 0.5, 0, 0.8527]], "relaxed_in": "r²SCAN", "starting_structure": "a calculated one from the Open Quantum Materials Database"}, "values": {"plasma_frequency_eV": 4.43, "rms_fermi_velocity_1e5_m_per_s": 6.03, "resistivity_times_mean_free_path_1e-16_ohm_m2": 15.8, "lowest_plasma_frequency_eV": 3.49, "highest_plasma_frequency_eV": 4.89, "resistivity_times_mean_free_path_along_best_axis_1e-16_ohm_m2": 13.2, "resistivity_times_mean_free_path_along_worst_axis_1e-16_ohm_m2": 23.8}, "ground_state": {"method": "r²SCAN", "program": "dft", "energy_above_hull_meV_per_atom": 18, "magnetic_order": "none"}, "notes_on_the_results": {"notes": ["The plasma frequency is 4.89 eV along a, 4.77 along b and 3.49 along c, with a root mean square of 4.43. On their own k-mesh, these sums have 0.34 states per eV and atom at the Fermi level.", "The resistivity times λ is 13.2 × 10⁻¹⁶ Ω m² along a, 14.0 along b and 23.8 along c, with a harmonic mean of 15.8."]}, "run_times": {"this_property": ["r²SCAN single point with band energies (8 atoms, 320 k-points, bands at 102 k-points): 29 s on 4 vCPUs (AMD EPYC).", "r²SCAN single point with band energies, 4 runs (8 atoms, 320 k-points): from 17 s (bands at 264 k-points) to 35 s (bands at 643 k-points) on 16 vCPUs (Intel Xeon), summing to 1.7 min.", "BoltzTraP2, band interpolation and Boltzmann transport, 3 runs (8 atoms, 5 bands): from 5 s (264 irreducible k-points) to 6 s (102 irreducible k-points) on 4 vCPUs (AMD EPYC), summing to 16 s.", "Together these used 30 vCPU-minutes."]}}